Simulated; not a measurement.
{"formula": "C8H21Cl2NOPdS2", "space_group": "P-1", "property": "band gap", "method": {"name": "HSE06, without phonons or spin–orbit coupling, but for the values that name the coupling", "program": "dft", "known_error": ""}, "notes": ["If this gap lies between the filled and the empty d levels of Pd, excitations within that shell can absorb light far below it.", "HSE06's band edges were sought on its k-mesh, at points where the ground state's bands lie at or near their edges, and where its own levels pointed to a narrower gap. So a place that symmetry doesn't fix is usually taken from those bands, and is only rough.", "Coordinates of k are in the reciprocal axes of the conventional cell."], "values": {"band_gap_eV": 3.97, "gap_type": "indirect, but nearly direct", "valence_top_at": "zone-boundary point k = (0.5, 0, 0.5)", "conduction_bottom_at": "near k = (0.28, 0.14, −0.07)", "least_direct_gap_eV": 3.98, "least_direct_gap_at": "near k = (0.48, 0.12, −0.26)", "band_gap_with_spin_orbit_eV": 3.97}, "structure": {"cell": {"a": 5.098, "b": 11.299, "c": 12.571, "alpha": 86.48, "beta": 89, "gamma": 77.21}, "sites": [["N", "2i", 0.207, 0.2691, 0.3577], ["H", "2i", -0.0053, 0.268, 0.855], ["H", "2i", 0.0284, 0.138, 0.4412], ["H", "2i", 0.0381, 0.8404, 0.698], ["H", "2i", 0.0518, 0.4271, 0.6345], ["H", "2i", 0.0858, 0.8135, 0.3848], ["H", "2i", 0.0879, 0.5285, 0.8574], ["H", "2i", 0.0849, 0.1277, 0.1297], ["H", "2i", 0.1189, 0.6313, 0.5554], ["H", "2i", 0.1537, 0.5282, 0.0642], ["H", "2i", 0.1581, 0.62, 0.6953], ["H", "2i", 0.1195, 0.9175, 0.0561], ["H", "2i", 0.1202, 0.9126, 0.1967], ["H", "2i", 0.2196, 0.1781, 0.62], ["H", "2i", 0.2483, 0.4861, 0.4255], ["H", "2i", 0.2484, 0.3229, 0.7815], ["H", "2i", 0.2595, 0.3109, 0.9222], ["H", "2i", 0.3044, 0.9628, 0.3438], ["H", "2i", 0.336, 0.2663, 0.4215], ["H", "2i", 0.3613, 0.0858, 0.0439], ["H", "2i", 0.4244, 0.8648, 0.1251], ["H", "2i", 0.5136, 0.0458, 0.4025], ["Pd", "2i", 0.4274, 0.2889, 0.2227], ["C", "2i", 0.014, 0.6224, 0.6313], ["C", "2i", 0.0377, 0.5384, 0.1382], ["C", "2i", 0.1033, 0.4893, 0.3618], ["C", "2i", 0.1164, 0.1528, 0.3626], ["C", "2i", 0.1247, 0.3328, 0.8536], ["C", "2i", 0.2331, 0.9313, 0.1255], ["C", "2i", 0.2726, 0.0608, 0.1194], ["C", "2i", 0.3561, 0.0513, 0.3433], ["O", "2i", 0.085, 0.129, 0.6294], ["S", "2i", 0.2979, 0.4962, 0.2394], ["S", "2i", 0.4821, 0.9194, 0.7832], ["Cl", "2i", 0.327, 0.6909, 0.9307], ["Cl", "2i", 0.4865, 0.7102, 0.4303]], "relaxed_in": "r²SCAN+rVV10", "starting_structure": "a measured one from the Crystallography Open Database"}, "ground_state": {"method": "r²SCAN+rVV10", "program": "dft", "energy_above_hull_meV_per_atom": 93, "band_gap_eV": 2.88, "magnetic_order": "none"}, "notes_on_the_results": {"notes": ["Spin–orbit coupling doesn't change the gap in r²SCAN on this structure, and so is taken not to change HSE06's."]}, "run_times": {"this_property": ["HSE06 single point with band energies (72 atoms, 12 k-points, bands at 6 k-points): 72 s on 32 vCPUs (Intel Xeon).", "r²SCAN single point, 2 runs (72 atoms): 10 s (16 k-points) and 35 s (64 k-points) on 16 vCPUs (Intel Xeon).", "r²SCAN single point with band energies, 3 runs (72 atoms, 16 k-points): from 12 s (bands at 15 k-points) to 61 s (bands at 60 k-points) on 16 vCPUs (Intel Xeon), summing to 1.9 min.", "r²SCAN+SOC single point with band energies (72 atoms, 16 k-points, with a search for the band edges over many further k-points): 25 s on 16 vCPUs (AMD EPYC).", "Together these used 87 vCPU-minutes.", "Of these, the runs added for a study of the band edges with spin–orbit coupling (methods run: r²SCAN, r²SCAN+SOC) used 49 vCPU-minutes.", "A calculation may also rest on runs that weren't added for it."]}}